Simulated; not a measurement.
{"formula": "SrZnAl", "space_group": "C2/m", "property": "orbital make-up of the electronic states", "method": {"name": "r²SCAN, with Löwdin's projections of the states", "program": "our DFT code", "known_error": "In our tests on 61 crystals, our DFT code and VASP agreed within 0.05 eV on a centre and 1 point on a share nine times in ten, but another choice of orbitals often changes a share by 10 to 60% of itself, and typically moves a centre by 0.1 eV, or by 0.3 for an early metal's d and 0.7 for a metal's p."}, "notes": ["Our DFT code projects the states on free atoms' orbitals, made orthogonal by Löwdin's method, and our own script averages over energy, so counts and shares are approximate.", "A shell's centre is the mean energy of the middle 80% of its filled states, over all its element's atoms, and its marks are the means around their 10% and 90% points. Its count includes its share of the bonds, so a formally empty shell has one too.", "In our tests against measurement (in arXiv:1505.05245 and arXiv:2007.11150), r²SCAN put the d states of Zn and Cd 1.6 to 3.2 eV too high.", "Energies are from the Fermi level, and states are counted down to −17 eV. A shell may have gaps between its marks, so its centre is a mean and needn't be a level. Weight in a distant band can pull a mark far out, and the centre too.", "Densities of states are of both spins, and are converged to about 5%, except beside narrow peaks and in dips. Those at the Fermi level are averaged over about 0.1 eV, so beside a steep edge they take in its tail.", "The rest of the states lies in shells that aren't named, such as most elements' outer s, or in no orbital, as between the atoms. Most metals' empty p shells aren't projected on, so their neighbours' counts and shares take in part of that weight.", "The empty d shell of Sr is projected on for the shares, and not for the counts.", "The d shell of Sr is wide enough to take in part of the neighbours' states, so its weight at the Fermi level can be too high."], "values": {"filled_shells": {"Zn 3d": {"electrons_per_atom": 10.0, "centre_eV": -7.22, "lower_mark_eV": -7.4, "upper_mark_eV": -7.1}, "Al 3p": {"electrons_per_atom": 3.1, "centre_eV": -1.88, "lower_mark_eV": -5.2, "upper_mark_eV": -0.3}}, "states_at_the_fermi_level_per_eV_per_atom": 0.54, "mean_states_per_eV_per_atom_in_ranges_from_the_fermi_level": {"−1.5 to 0 eV": 0.56, "−0.3 to 0 eV": 0.52, "0 to 0.3 eV": 0.49, "0 to 1.5 eV": 0.43}, "shares_at_the_fermi_level_percent": {"Al 3p": 41, "Sr 4d": 40, "Zn 3d": 1, "the rest": 19}, "states_at_the_fermi_level_per_eV_per_atom_of_its_element": {"Sr 4d": 0.64, "Zn 3d": 0.009, "Al 3p": 0.66}}, "structure": {"cell": {"a": 10.968, "b": 4.654, "c": 7.791, "beta": 132.57}, "sites": [["Sr", "4i", 0.0512, 0, 0.31], ["Zn", "4i", 0.3266, 0, 0.259], ["Al", "4i", 0.339, 0, 0.9053]], "relaxed_in": "r²SCAN", "starting_structure": "a calculated one, made by putting other elements into a structure from the Materials Project or the Crystallography Open Database and relaxing it with the learned potential PET-OMat"}, "ground_state": {"method": "r²SCAN", "program": "our DFT code", "energy_above_hull_meV_per_atom": 15, "magnetic_order": "none"}, "notes_on_the_results": {"notes": ["Within 1.5 eV of the Fermi level the density of states, per eV and atom and averaged over about 0.1 eV, is highest (0.75) at +1.20 eV. Within 1.5 eV of the Fermi level it is lowest (0.20) at +0.75 eV."]}, "run_times": {"this_property": ["Our DFT code, r²SCAN single point with density of states, 2 runs (6 atoms, 9×9×9 k-mesh, 16×16×16 k-mesh for the density of states): 33 to 35 s each on 16 vCPUs (AMD EPYC).", "Of these, the runs added for the analysis of the shells (methods run: r²SCAN) used 9.3 vCPU-minutes.", "Of these, the runs added for the analysis of the Fermi level (methods run: r²SCAN) used 8.8 vCPU-minutes.", "A calculation may also rest on runs that weren't added for it."]}}